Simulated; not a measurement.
{"formula": "Li2CuAl2", "space_group": "R-3m", "property": "plasma frequency and Fermi velocity", "method": {"name": "r²SCAN", "program": "The DFT code and BoltzTraP2 26.3.1", "known_error": "In our tests on 28 metals, its plasma frequencies missed the measured ones by 13% in the median and were mostly too high, most of all in the magnets Fe and FeSn, at 1.7 and 2.6 times the measured."}, "notes": ["BoltzTraP2 interpolated the bands from 299 irreducible k-points. The sums over the Fermi surface are at 300 K, without spin–orbit coupling. The plasma frequency is Drude's, unscreened. All electrons are taken to have one mean free path λ, which isn't calculated. Correlations that make electrons heavier are left out."], "structure": {"cell": {"a": 4.202, "c": 13.436}, "sites": [["Li", "6c", 0, 0, 0.1917], ["Cu", "3a", 0, 0, 0], ["Al", "6c", 0, 0, 0.3905]], "relaxed_in": "r²SCAN", "starting_structure": "a calculated one from the Alexandria database"}, "values": {"plasma_frequency_eV": 6.45, "rms_fermi_velocity_1e5_m_per_s": 11.6, "resistivity_times_mean_free_path_1e-16_ohm_m2": 13.9, "lowest_plasma_frequency_eV": 5.83, "highest_plasma_frequency_eV": 6.74, "resistivity_times_mean_free_path_along_best_axis_1e-16_ohm_m2": 12.7, "resistivity_times_mean_free_path_along_worst_axis_1e-16_ohm_m2": 17.2}, "ground_state": {"method": "r²SCAN", "program": "dft", "energy_above_hull_meV_per_atom": 0, "magnetic_order": "none"}, "notes_on_the_results": {"notes": ["The plasma frequency is 6.74 eV in the ab plane and 5.83 along c, with a root mean square of 6.45. On their own k-mesh, these sums have 0.16 states per eV and atom at the Fermi level.", "The resistivity times λ is 12.7 × 10⁻¹⁶ Ω m² in the ab plane and 17.2 along c, with a harmonic mean of 13.9."]}, "run_times": {"this_property": ["r²SCAN single point with band energies, 3 runs (5 atoms, 675 k-points): from 5 s (bands at 299 k-points) to 6 s (bands at 320 k-points) on 4 vCPUs, summing to 17 s.", "BoltzTraP2, band interpolation and Boltzmann transport, 2 runs (5 atoms, 3 bands): 5 s (146 irreducible k-points) and 5 s (299 irreducible k-points) on 4 vCPUs (AMD EPYC).", "Together these used 1.8 vCPU-minutes."]}}